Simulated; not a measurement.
{"formula": "TiW4Cr", "space_group": "C2/m", "property": "relaxed structure and formation energy", "method": {"name": "r²SCAN", "program": "our DFT code", "known_error": "On alloys and other crystals with few anions or none in our tests, it missed measured formation enthalpies by 0.05 eV per atom and volumes by 1.5% on average. Its competing phases and elements may have used any of our builds. Put on one zero, their energies agreed within 0.13 meV per atom in nine of ten, but about one magnetic run in fifty ended in another state."}, "notes": ["A learned potential took the relaxation's first steps, and DFT finished it. No distortion of lower symmetry was looked for, except any that an order of spins or orbitals brings, so the crystal may be unstable against one.", "The values with spin–orbit coupling rest on a further run, with no atom moved. All the others leave it out. In our tests on six compounds, our DFT code and VASP differed by 0.01 eV per atom on average in the coupling's effect on the formation energy.", "The hull is built from a list of measured and predicted phases of these elements, in the same method. Most of those were relaxed by a learned potential and then loosely by DFT, which in a few left the potential's cell as it was.", "In our tests the cohesive energies of 22 transition metals missed by 0.4 eV per atom on average, and a compound carries its elements' errors in proportion.", "The states at the Fermi level are averaged over about 0.1 eV.", "A label such as W1 counts that element's sites, in the structure's order.", "The formation energy is relative to ω-Ti (lower in r²SCAN than its usual form), bcc W and antiferromagnetic bcc Cr.", "Our list of phases has no other structure of this formula, so none was compared.", "r²SCAN puts the magnetic metals Cr, Fe and Co too low in energy beside many of their compounds, so one that has been made can seem unstable, most of all where that element is among its competing phases. In our tests, the formation energies of CoSb, Co₂P, Zr₂Co, HfCo₂, FeGe, FeSi and Cr₃Si lay about 0.1 to 0.2 eV per atom above measured ones, but those of Pt's alloys with Cr or Fe (CrPt₃, FePt, FePt₃ and Fe₃Pt) lay about as far below."], "structure": {"cell": {"a": 9.368, "b": 4.399, "c": 5.393, "beta": 125.03}, "sites": [["Ti", "2a", 0, 0, 0], ["W", "4i", 0.3278, 0, 0.6615], ["W", "4i", 0.3387, 0, 0.1707], ["Cr", "2c", 0, 0, 0.5]], "relaxed_in": "r²SCAN", "before_relaxation": {"source": "a calculated one from the Alexandria database", "space_group": "C2/m", "cell": {"a": 9.399, "b": 4.434, "c": 5.42, "beta": 125.11}, "sites": [["Ti", "2a", 0, 0, 0], ["W", "4i", 0.3286, 0, 0.6624], ["W", "4i", 0.3377, 0, 0.17], ["Cr", "2c", 0, 0, 0.5]]}}, "values": {"formation_energy_eV_per_atom": 0.018, "energy_above_hull_meV_per_atom": 89, "cohesive_energy_eV_per_atom": 6.66, "band_gap_eV": 0.0, "states_at_fermi_level_per_eV_per_atom": 0.5, "unenhanced_sommerfeld_coefficient_mJ_per_K2_per_mol_of_atoms": 1.18, "density_g_per_cm3": 15.24, "volume_Å3_per_atom": 15.17, "magnetic_order": "none", "formation_energy_with_spin_orbit_eV_per_atom": 0.031, "band_gap_with_spin_orbit_eV": 0.0, "states_at_fermi_level_with_spin_orbit_per_eV_per_atom": 0.49, "dimensions_of_bonding": 3, "is_polar": false, "nearest_neighbours_Å": {"W–W": 2.66, "W–Cr": 2.67, "Ti–Cr": 2.7}, "neighbours": {"Ti": "2 Cr at 2.70 Å and 12 W (6 at 2.72 to 2.75 and 6 at 3.09 to 3.10 Å)", "W1": "8 W (5 at 2.66 to 2.71 and 3 at 3.12 to 3.20 Å), 3 Cr (1 at 2.67 and 2 at 3.13 Å) and 3 Ti (2 at 2.72 and 1 at 3.10 Å)", "W2": "3 Cr (2 at 2.68 and 1 at 3.16 Å), 8 W (5 at 2.69 to 2.73 and 3 at 3.07 to 3.12 Å) and 3 Ti (1 at 2.75 and 2 at 3.09 Å)", "Cr": "12 W (6 at 2.67 to 2.68 and 6 at 3.13 to 3.16 Å) and 2 Ti at 2.70 Å"}, "lowest_mixture_of_other_formulas": [{"formula": "TiW4", "space_group": "R-3m", "share_of_atoms": 0.833, "formation_energy_eV_per_atom": -0.085, "structure_is_from": "our own calculations"}, {"formula": "Cr", "share_of_atoms": 0.167}], "energy_above_that_mixture_meV_per_atom": 89}, "notes_on_the_results": {"notes": ["No lower state came from starting with parallel or opposed spins."]}, "run_times": {"relaxation_and_ground_state": ["The learned potential PET-OMat, first guess at the structure, which DFT may not use (6 atoms): 12 s on 4 vCPUs (AMD EPYC).", "Our DFT code, r²SCAN single point, 7 runs (6 atoms): from 13 s (5×5×5 k-mesh, spin-polarised) to 47 s (480 k-points, spin-polarised, light settings) on 4 vCPUs (AMD EPYC), summing to 2.9 min.", "Our DFT code, r²SCAN single point, 11 runs (spin-polarised, light settings): from 10 s (6 atoms, 588 k-points) to 36 s (12 atoms, 288 k-points) on 16 vCPUs, summing to 3.4 min.", "Our DFT code, r²SCAN relaxation, 4 runs (6 atoms): from 10 s (480 k-points, 6 steps) to 22 s (384 k-points, spin-polarised, 8 steps) on 16 vCPUs (AMD EPYC), summing to 67 s.", "Our DFT code, r²SCAN single point with band energies (6 atoms, 588 k-points, bands at 614 k-points): 11 s on 16 vCPUs (AMD EPYC).", "Our DFT code, r²SCAN single point with density of states (6 atoms, 240 k-points, 1,920-point k-mesh for the density of states): 8 s on 16 vCPUs (AMD EPYC).", "Our DFT code, r²SCAN+SOC single point with density of states (6 atoms, 240 k-points, 1,920-point k-mesh for the density of states): 29 s on 16 vCPUs (AMD EPYC).", "Together these used 96 vCPU-minutes."]}}